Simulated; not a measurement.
{"material": "ZnSe₀.₈₇₅Te₀.₁₂₅/Al₀.₄₃₇₅Ga₀.₅₆₂₅As on Al₀.₈₇₅Ga₀.₁₂₅As(110)", "family": "junctions between semiconductors of different families", "design": {"substrate": "Al0.875Ga0.125As", "face": "110", "first": "ZnSe0.875Te0.125", "second": "Al0.4375Ga0.5625As"}, "junction": "ZnSe₀.₈₇₅Te₀.₁₂₅/Al₀.₄₃₇₅Ga₀.₅₆₂₅As on Al₀.₈₇₅Ga₀.₁₂₅As(110)", "substrate": "Al0.875Ga0.125As", "face": "110", "method": "VASP. Each layer is strained to the substrate's lattice and relaxed in r²SCAN+rVV10. Its band edges are HSE06's, plus the shift that spin–orbit coupling gives the valence edge in r²SCAN. A superlattice of the two, relaxed in r²SCAN, lines them up. An alloy's conduction edge is the centre of its lowest unfolded valley. Its valence edge comes from the centre of its cell's three top levels, split again by the standard three-band formula, with its parents' calculated splitting under this strain and the cell's own strength of spin–orbit coupling.", "check_against_measurements": {"summary": "Against 14 measured junctions between families, the barrier for holes missed by 0.38 eV on average and by up to 0.75. Ten have germanium or its tin alloy as one side, six of them from one laboratory, and all ten steps came out too large in size. Only two join a III–V to a II–VI, and both came out about 0.2 eV too small. The other two, with silicon and copper chloride, came out 0.6 eV too small, and silicon-rich layers were left out of these rules after that was seen. Ten were measured on (001), where the offset depends on the interface's make-up, and all were calculated on (110). Barriers for electrons missed by 0.34 on average, their changes were no better than predicting none, and the gaps weren't scored.", "properties": {"barrier for holes": {"bar": "missed, with values 0.38 eV off on average against a bar of 0.34, though its error in a change is 0.17 where predicting no change has 0.49", "least_change_taken_as_resolved": "0.65 eV"}}, "failed": {"barrier for electrons": "an error in a change of 0.34 eV, against a bar of 0.17 and 0.33 for predicting no change"}}, "limits": "The atoms are at rest and the interfaces abrupt. Each layer is taken as coherent and uniform, whether or not it could be grown so. This method's gaps are mostly too small, by up to about 0.3 eV in cubic III–V compounds, 0.5 in cubic II–VI ones and 0.9 in ZnO, so it can close a narrow gap that is really open. Real interfaces between families mix and dope each other, which is left out. Against the centre of the top levels in cells of 256 atoms, in r²SCAN without spin–orbit coupling, an alloy's valence edge was mostly within 0.04 eV, but up to 0.12 too low in alloys of very unlike anions, whose highest, partly localised level lay up to 0.18 above it. The small cell also mixes the valleys, so the conduction edge can lie 0.3 eV above the cell's lowest level, and is then uncertain by about 0.1.", "definition": "A barrier is the step in energy that a carrier meets in passing from the first layer into the second, as the mean of the superlattice's two interfaces. For electrons it is the second layer's conduction edge less the first's, and for holes the first layer's valence edge less the second's.", "barriers_eV": {"HSE06": {"electrons": 0.305, "holes": -0.547}, "HSE06 with spin–orbit coupling": {"electrons": 0.305, "holes": -0.492}}, "alignment_as_calculated": "of type II, with electrons in the first layer and holes in the second, whose edges lie 1.59 eV apart, though its smaller barrier is near enough to zero for the method's error to change the type", "first_layer": {"material": "ZnSe0.875Te0.125", "cell": "one special quasirandom structure of 32 atoms", "unstrained_a_by_Vegards_law_A": 5.702, "mean_strain_in_plane_percent": -0.67, "strain_along_growth_axis_percent": 0.54, "mean_tensile_stress_in_plane_GPa": -0.8, "mean_bond_lengths_A": {"Zn–Se": 2.447, "Zn–Te": 2.578}, "band_gap_eV": {"HSE06": 2.231, "HSE06 with spin–orbit coupling": 2.078}, "HSE06_valleys_above_conduction_edge_eV": {"Γ": [0.0], "L": [1.19, 1.18, 1.08, 1.08], "X": [1.33, 1.33, 1.28], "Δ": [1.44, 1.44, 1.38]}, "splitting_of_top_two_valence_bands_from_its_parents_under_this_strain_eV": 0.047, "small_cells_own_highest_level_above_the_valence_edge_eV": 0.018, "structure_before_relaxing": {"cell_A": [[8.01, 0.0, 0.0], [0.0, 11.328, 0.0], [0.0, 0.0, 8.096]], "symbols": ["Zn", "Se", "Zn", "Se", "Zn", "Se", "Zn", "Se", "Zn", "Se", "Zn", "Se", "Zn", "Se", "Zn", "Se", "Zn", "Se", "Zn", "Se", "Zn", "Te", "Zn", "Se", "Zn", "Se", "Zn", "Se", "Zn", "Se", "Zn", "Te"], "positions_A": [[0.0, 0.0, 1.012], [0.0, 1.416, 3.036], [2.003, 2.832, 3.036], [2.003, 4.248, 1.012], [0.0, 0.0, 5.06], [0.0, 1.416, 7.084], [2.003, 2.832, 7.084], [2.003, 4.248, 5.06], [0.0, 5.664, 1.012], [0.0, 7.08, 3.036], [2.003, 8.496, 3.036], [2.003, 9.912, 1.012], [0.0, 5.664, 5.06], [0.0, 7.08, 7.084], [2.003, 8.496, 7.084], [2.003, 9.912, 5.06], [4.005, 0.0, 1.012], [4.005, 1.416, 3.036], [6.008, 2.832, 3.036], [6.008, 4.248, 1.012], [4.005, 0.0, 5.06], [4.005, 1.416, 7.084], [6.008, 2.832, 7.084], [6.008, 4.248, 5.06], [4.005, 5.664, 1.012], [4.005, 7.08, 3.036], [6.008, 8.496, 3.036], [6.008, 9.912, 1.012], [4.005, 5.664, 5.06], [4.005, 7.08, 7.084], [6.008, 8.496, 7.084], [6.008, 9.912, 5.06]]}, "structure_after_relaxing": {"cell_A": [[8.01, 0.0, 0.0], [0.0, 11.328, 0.0], [0.0, 0.0, 8.108]], "symbols": ["Zn", "Se", "Zn", "Se", "Zn", "Se", "Zn", "Se", "Zn", "Se", "Zn", "Se", "Zn", "Se", "Zn", "Se", "Zn", "Se", "Zn", "Se", "Zn", "Te", "Zn", "Se", "Zn", "Se", "Zn", "Se", "Zn", "Se", "Zn", "Te"], "positions_A": [[0.012, 0.005, 1.017], [0.016, 1.435, 3.023], [1.995, 2.864, 3.034], [1.988, 4.267, 1.033], [0.085, 0.09, 5.068], [0.015, 1.438, 7.114], [1.917, 2.948, 7.101], [1.988, 4.276, 5.049], [0.013, 5.668, 1.019], [0.021, 7.04, 3.026], [1.988, 8.476, 3.038], [1.987, 9.875, 1.029], [-0.003, 5.693, 5.061], [0.017, 7.051, 7.109], [2.004, 8.497, 7.098], [1.979, 9.874, 5.053], [4.003, -0.077, 1.102], [3.993, 1.449, 3.015], [6.02, 2.843, 3.04], [6.02, 4.271, 1.032], [3.912, 0.007, 4.964], [3.993, 1.432, 7.108], [6.094, 2.925, 7.094], [6.022, 4.271, 5.049], [3.99, 5.649, 1.015], [3.985, 7.045, 3.027], [6.022, 8.39, 2.951], [6.03, 9.883, 1.032], [4.007, 5.67, 5.068], [3.984, 7.044, 7.11], [6.002, 8.418, 7.189], [6.024, 9.876, 5.055]]}}, "second_layer": {"material": "Al0.4375Ga0.5625As", "cell": "one special quasirandom structure of 32 atoms", "unstrained_a_by_Vegards_law_A": 5.657, "mean_strain_in_plane_percent": 0.12, "strain_along_growth_axis_percent": -0.06, "mean_tensile_stress_in_plane_GPa": 0.2, "mean_bond_lengths_A": {"Al–As": 2.451, "Ga–As": 2.451}, "band_gap_eV": {"HSE06": 1.989, "HSE06 with spin–orbit coupling": 1.891}, "HSE06_valleys_above_conduction_edge_eV": {"Γ": [0.0], "X": [0.07, 0.07, 0.06], "Δ": [0.12, 0.12, 0.12], "L": [0.17, 0.17, 0.2, 0.21]}, "splitting_of_top_two_valence_bands_from_its_parents_under_this_strain_eV": 0.009, "small_cells_own_highest_level_above_the_valence_edge_eV": 0.0, "structure_before_relaxing": {"cell_A": [[8.01, 0.0, 0.0], [0.0, 11.328, 0.0], [0.0, 0.0, 7.994]], "symbols": ["Al", "As", "Al", "As", "Ga", "As", "Ga", "As", "Al", "As", "Al", "As", "Ga", "As", "Al", "As", "Al", "As", "Ga", "As", "Ga", "As", "Ga", "As", "Ga", "As", "Al", "As", "Ga", "As", "Ga", "As"], "positions_A": [[0.0, 0.0, 0.999], [0.0, 1.416, 2.998], [2.003, 2.832, 2.998], [2.003, 4.248, 0.999], [0.0, 0.0, 4.996], [0.0, 1.416, 6.995], [2.003, 2.832, 6.995], [2.003, 4.248, 4.996], [0.0, 5.664, 0.999], [0.0, 7.08, 2.998], [2.003, 8.496, 2.998], [2.003, 9.912, 0.999], [0.0, 5.664, 4.996], [0.0, 7.08, 6.995], [2.003, 8.496, 6.995], [2.003, 9.912, 4.996], [4.005, 0.0, 0.999], [4.005, 1.416, 2.998], [6.008, 2.832, 2.998], [6.008, 4.248, 0.999], [4.005, 0.0, 4.996], [4.005, 1.416, 6.995], [6.008, 2.832, 6.995], [6.008, 4.248, 4.996], [4.005, 5.664, 0.999], [4.005, 7.08, 2.998], [6.008, 8.496, 2.998], [6.008, 9.912, 0.999], [4.005, 5.664, 4.996], [4.005, 7.08, 6.995], [6.008, 8.496, 6.995], [6.008, 9.912, 4.996]]}, "structure_after_relaxing": {"cell_A": [[8.01, 0.0, 0.0], [0.0, 11.328, 0.0], [0.0, 0.0, 7.995]], "symbols": ["Al", "As", "Al", "As", "Ga", "As", "Ga", "As", "Al", "As", "Al", "As", "Ga", "As", "Al", "As", "Al", "As", "Ga", "As", "Ga", "As", "Ga", "As", "Ga", "As", "Al", "As", "Ga", "As", "Ga", "As"], "positions_A": [[-0.002, -0.002, 0.999], [0.001, 1.418, 2.996], [2.004, 2.832, 3.0], [2.001, 4.247, 1.0], [-0.002, 0.004, 4.999], [-0.0, 1.419, 6.998], [2.004, 2.834, 6.993], [2.003, 4.25, 4.996], [-0.0, 5.662, 0.998], [0.001, 7.08, 2.998], [2.002, 8.495, 2.999], [2.002, 9.913, 1.0], [-0.001, 5.663, 4.999], [0.001, 7.081, 6.997], [2.001, 8.499, 6.995], [2.004, 9.913, 4.997], [4.006, -0.002, 0.999], [4.005, 1.416, 2.998], [6.006, 2.831, 3.001], [6.01, 4.246, 0.999], [4.007, 0.004, 4.999], [4.005, 1.417, 6.997], [6.006, 2.832, 6.993], [6.008, 4.249, 4.997], [4.007, 5.66, 0.998], [4.005, 7.08, 2.999], [6.008, 8.491, 2.998], [6.007, 9.911, 1.0], [4.006, 5.661, 4.999], [4.004, 7.081, 6.995], [6.007, 8.494, 6.994], [6.006, 9.912, 4.995]]}}, "superlattice_before_relaxing": {"cell_A": [[8.01, 0.0, 0.0], [0.0, 11.328, 0.0], [0.0, 0.0, 32.206]], "symbols": ["Zn", "Se", "Zn", "Se", "Zn", "Se", "Zn", "Se", "Zn", "Se", "Zn", "Se", "Zn", "Se", "Zn", "Se", "Zn", "Se", "Zn", "Se", "Zn", "Te", "Zn", "Se", "Zn", "Se", "Zn", "Se", "Zn", "Se", "Zn", "Te", "Zn", "Se", "Zn", "Se", "Zn", "Se", "Zn", "Se", "Zn", "Se", "Zn", "Se", "Zn", "Se", "Zn", "Se", "Zn", "Se", "Zn", "Se", "Zn", "Te", "Zn", "Se", "Zn", "Se", "Zn", "Se", "Zn", "Se", "Zn", "Te", "Al", "As", "Al", "As", "Ga", "As", "Ga", "As", "Al", "As", "Al", "As", "Ga", "As", "Al", "As", "Al", "As", "Ga", "As", "Ga", "As", "Ga", "As", "Ga", "As", "Al", "As", "Ga", "As", "Ga", "As", "Al", "As", "Al", "As", "Ga", "As", "Ga", "As", "Al", "As", "Al", "As", "Ga", "As", "Al", "As", "Al", "As", "Ga", "As", "Ga", "As", "Ga", "As", "Ga", "As", "Al", "As", "Ga", "As", "Ga", "As"], "positions_A": [[0.012, 0.005, 1.017], [0.016, 1.435, 3.023], [1.995, 2.864, 3.034], [1.988, 4.267, 1.033], [0.085, 0.09, 5.068], [0.015, 1.438, 7.114], [1.917, 2.948, 7.101], [1.988, 4.276, 5.049], [0.013, 5.668, 1.019], [0.021, 7.04, 3.026], [1.988, 8.476, 3.038], [1.987, 9.875, 1.029], [8.007, 5.693, 5.061], [0.017, 7.051, 7.109], [2.004, 8.497, 7.098], [1.979, 9.874, 5.053], [4.003, 11.251, 1.102], [3.993, 1.449, 3.015], [6.02, 2.843, 3.04], [6.02, 4.271, 1.032], [3.912, 0.007, 4.964], [3.993, 1.432, 7.108], [6.094, 2.925, 7.094], [6.022, 4.271, 5.049], [3.99, 5.649, 1.015], [3.985, 7.045, 3.027], [6.022, 8.39, 2.951], [6.03, 9.883, 1.032], [4.007, 5.67, 5.068], [3.984, 7.044, 7.11], [6.002, 8.418, 7.189], [6.024, 9.876, 5.055], [0.012, 0.005, 9.124], [0.016, 1.435, 11.131], [1.995, 2.864, 11.141], [1.988, 4.267, 9.141], [0.085, 0.09, 13.176], [0.015, 1.438, 15.222], [1.917, 2.948, 15.209], [1.988, 4.276, 13.157], [0.013, 5.668, 9.127], [0.021, 7.04, 11.133], [1.988, 8.476, 11.146], [1.987, 9.875, 9.136], [8.007, 5.693, 13.169], [0.017, 7.051, 15.217], [2.004, 8.497, 15.205], [1.979, 9.874, 13.161], [4.003, 11.251, 9.21], [3.993, 1.449, 11.123], [6.02, 2.843, 11.148], [6.02, 4.271, 9.14], [3.912, 0.007, 13.072], [3.993, 1.432, 15.215], [6.094, 2.925, 15.202], [6.022, 4.271, 13.157], [3.99, 5.649, 9.123], [3.985, 7.045, 11.135], [6.022, 8.39, 11.059], [6.03, 9.883, 9.139], [4.007, 5.67, 13.175], [3.984, 7.044, 15.217], [6.002, 8.418, 15.296], [6.024, 9.876, 13.163], [8.009, 11.326, 17.215], [0.001, 1.418, 19.212], [2.004, 2.832, 19.216], [2.001, 4.247, 17.215], [8.009, 0.004, 21.214], [8.01, 1.419, 23.214], [2.004, 2.834, 23.208], [2.003, 4.25, 21.212], [8.01, 5.662, 17.214], [0.001, 7.08, 19.213], [2.002, 8.495, 19.214], [2.002, 9.913, 17.216], [8.009, 5.663, 21.214], [0.001, 7.081, 23.212], [2.001, 8.499, 23.211], [2.004, 9.913, 21.212], [4.006, 11.326, 17.215], [4.005, 1.416, 19.213], [6.006, 2.831, 19.216], [6.01, 4.246, 17.214], [4.007, 0.004, 21.214], [4.005, 1.417, 23.213], [6.006, 2.832, 23.208], [6.008, 4.249, 21.212], [4.007, 5.66, 17.213], [4.005, 7.08, 19.215], [6.008, 8.491, 19.213], [6.007, 9.911, 17.215], [4.006, 5.661, 21.214], [4.004, 7.081, 23.21], [6.007, 8.494, 23.209], [6.006, 9.912, 21.211], [8.009, 11.326, 25.21], [0.001, 1.418, 27.207], [2.004, 2.832, 27.211], [2.001, 4.247, 25.211], [8.009, 0.004, 29.21], [8.01, 1.419, 31.209], [2.004, 2.834, 31.204], [2.003, 4.25, 29.207], [8.01, 5.662, 25.209], [0.001, 7.08, 27.208], [2.002, 8.495, 27.21], [2.002, 9.913, 25.211], [8.009, 5.663, 29.21], [0.001, 7.081, 31.207], [2.001, 8.499, 31.206], [2.004, 9.913, 29.207], [4.006, 11.326, 25.21], [4.005, 1.416, 27.208], [6.006, 2.831, 27.211], [6.01, 4.246, 25.21], [4.007, 0.004, 29.21], [4.005, 1.417, 31.208], [6.006, 2.832, 31.204], [6.008, 4.249, 29.208], [4.007, 5.66, 25.209], [4.005, 7.08, 27.21], [6.008, 8.491, 27.208], [6.007, 9.911, 25.211], [4.006, 5.661, 29.209], [4.004, 7.081, 31.206], [6.007, 8.494, 31.204], [6.006, 9.912, 29.206]]}, "superlattice_after_relaxing": {"cell_A": [[8.01, 0.0, 0.0], [0.0, 11.328, 0.0], [0.0, 0.0, 32.206]], "symbols": ["Zn", "Se", "Zn", "Se", "Zn", "Se", "Zn", "Se", "Zn", "Se", "Zn", "Se", "Zn", "Se", "Zn", "Se", "Zn", "Se", "Zn", "Se", "Zn", "Te", "Zn", "Se", "Zn", "Se", "Zn", "Se", "Zn", "Se", "Zn", "Te", "Zn", "Se", "Zn", "Se", "Zn", "Se", "Zn", "Se", "Zn", "Se", "Zn", "Se", "Zn", "Se", "Zn", "Se", "Zn", "Se", "Zn", "Se", "Zn", "Te", "Zn", "Se", "Zn", "Se", "Zn", "Se", "Zn", "Se", "Zn", "Te", "Al", "As", "Al", "As", "Ga", "As", "Ga", "As", "Al", "As", "Al", "As", "Ga", "As", "Al", "As", "Al", "As", "Ga", "As", "Ga", "As", "Ga", "As", "Ga", "As", "Al", "As", "Ga", "As", "Ga", "As", "Al", "As", "Al", "As", "Ga", "As", "Ga", "As", "Al", "As", "Al", "As", "Ga", "As", "Al", "As", "Al", "As", "Ga", "As", "Ga", "As", "Ga", "As", "Ga", "As", "Al", "As", "Ga", "As", "Ga", "As"], "positions_A": [[0.001, 0.008, 0.972], [0.023, 1.369, 3.036], [1.999, 2.802, 3.015], [2.005, 4.196, 0.992], [0.086, 0.021, 5.072], [0.015, 1.372, 7.113], [1.92, 2.881, 7.085], [1.989, 4.215, 5.031], [0.005, 5.637, 0.918], [0.023, 6.958, 2.985], [1.995, 8.394, 3.022], [2.01, 9.868, 1.035], [8.01, 5.638, 5.037], [0.018, 6.987, 7.096], [2.009, 8.43, 7.084], [1.981, 9.802, 5.032], [4.022, 11.334, 0.941], [3.994, 1.384, 2.978], [6.023, 2.768, 3.032], [6.007, 4.194, 1.019], [3.915, -0.064, 4.923], [3.994, 1.362, 7.076], [6.093, 2.861, 7.079], [6.028, 4.208, 5.032], [4.002, 5.649, 0.941], [3.989, 6.966, 3.019], [6.02, 8.318, 2.897], [6.014, 9.861, 0.987], [4.013, 5.605, 5.059], [3.989, 6.976, 7.103], [6.001, 8.359, 7.159], [6.028, 9.803, 5.011], [0.015, -0.063, 9.119], [0.015, 1.364, 11.129], [1.993, 2.795, 11.129], [1.989, 4.199, 9.128], [0.084, -0.0, 13.161], [0.015, 1.398, 15.201], [1.916, 2.973, 15.272], [1.986, 4.203, 13.145], [0.014, 5.605, 9.117], [0.019, 6.975, 11.129], [1.989, 8.41, 11.129], [1.992, 9.81, 9.12], [8.005, 5.614, 13.158], [0.014, 7.014, 15.213], [2.019, 8.507, 15.266], [1.982, 9.796, 13.146], [4.008, 11.191, 9.187], [3.993, 1.376, 11.116], [6.02, 2.775, 11.13], [6.021, 4.204, 9.125], [3.913, -0.074, 13.065], [3.99, 1.416, 15.183], [6.093, 2.944, 15.25], [6.021, 4.198, 13.137], [3.991, 5.585, 9.118], [3.986, 6.978, 11.133], [6.019, 8.33, 11.052], [6.031, 9.814, 9.122], [4.006, 5.595, 13.172], [3.987, 6.997, 15.21], [5.988, 8.425, 15.381], [6.022, 9.794, 13.169], [8.01, 11.345, 17.237], [-0.002, 1.478, 19.203], [1.996, 2.895, 19.232], [1.973, 4.316, 17.253], [8.006, 0.068, 21.219], [8.009, 1.483, 23.22], [2.001, 2.9, 23.23], [2.003, 4.306, 21.232], [8.013, 5.723, 17.287], [-0.004, 7.162, 19.252], [1.991, 8.566, 19.235], [1.983, 9.929, 17.216], [8.008, 5.714, 21.23], [0.0, 7.144, 23.222], [1.998, 8.565, 23.227], [2.005, 9.983, 21.234], [4.002, 11.27, 17.348], [4.002, 1.484, 19.24], [6.009, 2.9, 19.217], [6.033, 4.316, 17.222], [4.005, 0.08, 21.246], [4.002, 1.486, 23.241], [6.004, 2.896, 23.227], [6.004, 4.305, 21.226], [4.0, 5.65, 17.303], [4.004, 7.164, 19.228], [6.013, 8.568, 19.263], [6.024, 9.932, 17.256], [4.004, 5.724, 21.221], [4.0, 7.146, 23.219], [6.005, 8.555, 23.233], [6.0, 9.985, 21.252], [8.007, 11.389, 25.217], [0.001, 1.483, 27.212], [2.002, 2.898, 27.223], [1.997, 4.315, 25.228], [8.01, 0.073, 29.217], [8.008, 1.44, 31.236], [2.002, 2.817, 31.136], [2.002, 4.322, 29.217], [8.009, 5.73, 25.219], [0.0, 7.146, 27.213], [2.0, 8.559, 27.232], [2.0, 9.976, 25.231], [8.012, 5.743, 29.221], [0.01, 7.122, 31.229], [2.004, 8.523, 31.197], [2.003, 9.98, 29.233], [4.004, 11.385, 25.225], [4.002, 1.483, 27.212], [6.005, 2.896, 27.226], [6.01, 4.314, 25.226], [4.005, 0.073, 29.211], [4.008, 1.443, 31.22], [6.009, 2.826, 31.148], [6.008, 4.327, 29.222], [4.004, 5.722, 25.215], [4.002, 7.146, 27.214], [6.007, 8.552, 27.217], [6.006, 9.976, 25.229], [4.003, 5.742, 29.223], [3.997, 7.12, 31.237], [6.008, 8.485, 31.127], [6.006, 9.984, 29.205]]}, "run_times": ["r²SCAN+rVV10 relaxation of a strained layer in VASP, 2 runs (32 atoms): 384 to 2,187 s each on 16 vCPUs (AMD EPYC).", "r²SCAN and HSE06 levels of a strained layer in VASP, 2 runs (32 atoms): 1,484 to 2,076 s each on 16 vCPUs (AMD EPYC).", "r²SCAN levels of a strained layer, without and with spin–orbit coupling, in VASP, 2 runs (32 atoms): 334 to 668 s each on 16 vCPUs (AMD EPYC).", "r²SCAN relaxation of the superlattice in VASP (128 atoms): 2,535 s on 60 vCPUs (Intel Xeon)."]}